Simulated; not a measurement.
{"what": "The passage of one Pb atom through monolayer 1H-WSe₂ with two neighbouring Se vacancies in the upper face.", "series": ["Metals through monolayer 1H-WSe₂ with two neighbouring Se vacancies in the upper face (the metal changes)", "Pb through openings in monolayer 1H-WSe₂ (the opening changes)"], "method": "Plane-wave PAW DFT in our DFT code, with a smooth cutoff about 450 eV, Gaussian smearing of 0.01 eV, a dipole correction and a search for lower electronic states at each minimum and top. Structures, and every value that names no other method, are from r²SCAN+rVV10 on Γ alone, at its own lattice constant. The values of HSE06+rVV10, rev-vdW-DF2, RPBE are single points at those structures, and not their own minima or saddles. HSE06's rVV10 has our DFT code's own fitted damping. RPBE has no dispersion. Each value under energies includes the change that r²SCAN+rVV10 gave on a Γ-centred 3×3 k-mesh. The periodic cell is neutral, with one guest, and the sheet free-standing, with no substrate, metal film or field. Energies are static, with no zero-point or thermal terms, and with collinear spin and no spin–orbit coupling.", "search": "The learned potential PET-MAD-S 1.6 proposed the structures: it dropped the atom on up to ten spots of each face (or of one, where they're alike) and put it at 16 random places in the sheet, all within 2.3 Å of the defect's middle, and relaxed 14 ways through, of which 2 had their minima relaxed in DFT. The minima and tops given here were then relaxed in r²SCAN+rVV10, with every atom free and the cell fixed, the tops by a climbing elastic band. The atom was also dropped into the widest channel in r²SCAN+rVV10 itself. The path is the lowest over all those hops, which may be joined through copies by symmetry. Hops that looked far lower than the highest weren't climbed. No path was tried on which the atom stays behind in place of one of the sheet's, so a lower route may exist.", "lab_check": "The barriers are unchecked, as we found no measured one for a metal's passage through a known opening. Against related measurements, mostly on supported sheets or bulk crystals, r²SCAN+rVV10 missed two of our marks. Taking a top under the free atom's energy plus 0.3 eV as passable, it gave 4 of 5 reported outcomes (3 of them inferred with DFT's help), but not the only one that was blocked, Au at bilayer silica. For K on graphene it gave a binding 46% (0.46 eV) stronger, and a height just over 7% lower, than those on graphite, against marks of 25% and 7%. It met our marks on 6 bond lengths in graphene's holes (1.2% off on average; 4 are EXAFS fits of N-doped carbon powders) and on adatoms' sites and magnetism (5 of 6 right, but not Co's site).", "known_errors": "The search can miss a lower path or minimum. A second one, with other random starts and twice the effort, moved 5 of 58 random cases' barriers by over 0.1 eV: one down by 0.4 eV (53%), and four up by 8 to 14%. Another learned potential led DFT to a barrier over 0.1 eV lower in 2 of 27 (by 4 to 5%), and to such a deeper minimum in 1 of 28 (by 7% of its binding). Cells about twice as large moved 10 barriers by 0.05 eV on average (1.5% of their mean, but 45% of the smallest), and their binding energies by up to 7%, though the cases that depend most on the k-mesh weren't among them. In 4 cases VASP, on the same structures, differed by up to 0.02 eV in the barrier (at most 8%) and up to 0.13 eV in the binding energy (29% of that one).", "definitions": "A minimum counts if the guest has pulled none of the sheet's atoms from its place and lies within 3.1 Å of the defect's axis, or else only where no other was found. A landing is the lowest such one that an atom dropped from that side relaxed into, which can lie within the sheet, or at which the proposed paths stopped at over 2.2 Å from the middle on that side, if the way from there has the same top. A barrier is the path's top over that landing, so it leaves out the energy to get away again afterwards. The binding energy is the free atom's and the empty sheet's, less that of the deepest minimum that counts, which needn't lie on the path. A height is over the sheet's middle plane, as that lies about the atom. The solid metal is fcc Pb.", "empty_sheet": {"cell": "W27Se52", "unstrained_lattice_constant_A": 3.299, "faces_are_alike": false, "widest_straight_channel_radius_to_the_nuclei_A": 1.67, "cell_moment_muB": {"r²SCAN+rVV10": 0.0, "HSE06+rVV10": 0.0, "rev-vdW-DF2": 0.0, "RPBE": 0.0}, "highest_filled_and_lowest_empty_level_from_the_upper_vacuum_eV": {"r²SCAN+rVV10": [-5.39, -4.25], "HSE06+rVV10": [-5.62, -4.1]}, "about": "This is the lowest form that was found from starts near the plain cut. One whose atoms have hopped to other sites could be lower.", "largest_move_as_the_opening_relaxed_A": 0.35}, "free_atom_moment_muB": {"r²SCAN+rVV10": 2.0, "HSE06+rVV10": 2.0, "rev-vdW-DF2": 2.0, "RPBE": 2.0}, "energies": {"barrier_from_above_eV": {"r²SCAN+rVV10": 5.95, "HSE06+rVV10": 6.07, "rev-vdW-DF2": 5.73, "RPBE": 5.71}, "barrier_from_below_eV": {"r²SCAN+rVV10": 3.88, "HSE06+rVV10": 3.76, "rev-vdW-DF2": 3.67, "RPBE": 3.92}, "binding_energy_eV": {"r²SCAN+rVV10": 3.07, "HSE06+rVV10": 3.41, "rev-vdW-DF2": 3.05, "RPBE": 2.14}, "top_over_the_free_atom_eV": {"r²SCAN+rVV10": 2.88, "HSE06+rVV10": 2.66, "rev-vdW-DF2": 2.68, "RPBE": 3.58}, "deepest_minimum_over_the_solid_metal_eV": {"r²SCAN+rVV10": 0.03}, "top_over_the_solid_metal_eV": {"r²SCAN+rVV10": 5.98}, "deepest_minimum_over_an_adatom_on_the_perfect_sheet_eV": {"r²SCAN+rVV10": -2.15, "HSE06+rVV10": -2.46, "rev-vdW-DF2": -2.11, "RPBE": -1.71}, "top_over_an_adatom_on_the_perfect_sheet_eV": {"r²SCAN+rVV10": 3.8, "HSE06+rVV10": 3.61, "rev-vdW-DF2": 3.62, "RPBE": 4.0}}, "agreement": {"barrier_from_above": "The 4 functionals span 0.36 eV (6% of r²SCAN+rVV10's value), and agree on the sign.", "binding_energy": "The 4 functionals span 1.27 eV (41% of r²SCAN+rVV10's value), and agree on the sign.", "top_over_the_free_atom": "The 4 functionals span 0.92 eV (32% of r²SCAN+rVV10's value), and agree on the sign."}, "rates": {"about": "log₁₀ of the passages a second of an atom at the upper landing, by Arrhenius's law with an assumed, and not calculated, attempt frequency of 10¹³ per second. It leaves out getting away on the far side, and the atom's leaving by easier ways.", "at_100_C": {"r²SCAN+rVV10": -67.4, "HSE06+rVV10": -69.0, "rev-vdW-DF2": -64.4, "RPBE": -64.1, "spread_in_decades": 4.9}, "at_400_C": {"r²SCAN+rVV10": -31.5, "HSE06+rVV10": -32.4, "rev-vdW-DF2": -29.9, "RPBE": -29.7, "spread_in_decades": 2.7}}, "landing_from_above": {"height_A": 2.42, "nearest_neighbours_A": {"W": [3.0, 3.03, 3.16]}, "guest_hirshfeld_moment_muB": 0.0, "guest_bader_charge_e": 0.39, "largest_move_of_a_sheet_atom_A": 0.21, "cell_moment_muB": {"r²SCAN+rVV10": 0.0, "HSE06+rVV10": 0.0, "rev-vdW-DF2": 0.0, "RPBE": 0.0}, "highest_filled_and_lowest_empty_level_from_the_upper_vacuum_eV": {"r²SCAN+rVV10": [-4.87, -4.38], "HSE06+rVV10": [-5.1, -4.27]}}, "landing_from_below": {"height_A": -3.99, "nearest_neighbours_A": {"Se": [2.83, 2.89]}, "guest_hirshfeld_moment_muB": 0.74, "guest_bader_charge_e": 0.59, "largest_move_of_a_sheet_atom_A": 0.11, "cell_moment_muB": {"r²SCAN+rVV10": 0.0, "HSE06+rVV10": 0.0, "rev-vdW-DF2": 0.0, "RPBE": 0.0}, "highest_filled_and_lowest_empty_level_from_the_upper_vacuum_eV": {"r²SCAN+rVV10": [-4.74, -4.3], "HSE06+rVV10": [-4.97, -4.17]}}, "top_of_the_path": {"height_A": -2.03, "nearest_neighbours_A": {"Se": [2.54, 2.58, 2.84], "W": [2.76]}, "guest_hirshfeld_moment_muB": 0.0, "guest_bader_charge_e": 0.58, "sheet_bonds_opened": ["Se–W from 2.49 to 3.90 Å", "Se–W from 2.51 to 4.12 Å"], "sheet_bonds_made": ["Se–W from 3.82 to 2.60 Å"], "largest_move_of_a_sheet_atom_A": 1.31, "cell_moment_muB": {"r²SCAN+rVV10": 0.0, "HSE06+rVV10": 0.0, "rev-vdW-DF2": 0.0, "RPBE": 0.0}, "highest_filled_and_lowest_empty_level_from_the_upper_vacuum_eV": {"r²SCAN+rVV10": [-4.98, -4.6], "HSE06+rVV10": [-5.22, -4.51]}, "energy_of_bending_the_sheet_alone_eV": 6.47}, "path": {"about": "From above to below, in r²SCAN+rVV10, without the finer mesh. Energies count from the landing from above, and the images' include the smearing's entropy.", "steps": [{"minimum_eV": 0.0, "height_A": 2.42, "nearest_neighbours_A": {"W": [3.0, 3.03, 3.16]}}, {"hop": "climbed", "top_eV": 5.91, "images_height_A": [2.42, 1.76, 0.71, -0.08, -1.06, -2.03, -3.26, -3.66, -4.03], "images_eV": [0.0, 2.51, 3.98, 4.75, 5.56, 5.91, 3.28, 2.43, 2.14], "images_cell_moment_muB": [0.0, 0.0, 0.0, 0.0, 0.0, 0.0, 0.0, 0.0, 0.0]}, {"minimum_eV": 2.14, "height_A": -4.03, "nearest_neighbours_A": {"Se": [2.85, 2.88]}}, {"hop": "not climbed, as it looked far lower than the highest"}, {"minimum_eV": 2.07, "height_A": -3.99, "nearest_neighbours_A": {"Se": [2.82, 2.93]}}, {"hop": "not climbed, as it looked far lower than the highest"}, {"minimum_eV": 2.06, "height_A": -3.99, "nearest_neighbours_A": {"Se": [2.83, 2.89]}}], "crosses_this_far_from_the_axis_A": 1.3, "higher_paths_tops_eV": [6.5]}, "structures": {"about": "Cartesian positions in Å, from r²SCAN+rVV10, of the guest and of 24 of the sheet's atoms about its way.", "cell": [[14.846, 8.572, 0.0], [-14.846, 8.572, 0.0], [0.0, 0.0, 17.0]], "empty": ["W 2.30 -0.55 -0.15", "Se 3.95 -1.41 1.60", "Se 4.11 -1.41 -1.70", "Se -3.97 1.44 1.63", "Se -4.11 1.45 -1.69", "W -0.72 -0.41 -0.25", "Se 0.80 -1.45 -1.93", "W -2.35 2.32 -0.11", "Se -0.86 1.42 -1.93", "Se -2.41 4.18 1.62", "Se -2.49 4.28 -1.70", "W 0.68 2.27 -0.15", "Se 2.18 1.26 1.59", "Se 2.45 1.41 -1.73", "Se 0.75 4.13 1.60", "Se 0.83 4.26 -1.70", "W -2.40 -3.26 -0.02", "Se -0.74 -4.16 1.63", "Se -0.80 -4.28 -1.69", "W 0.84 -3.19 -0.11", "Se 2.41 -4.18 1.62", "W -4.03 -0.44 -0.02", "Se -2.20 -1.27 1.57", "Se -2.45 -1.41 -1.76"], "landing_from_above": ["Pb -0.72 1.16 2.32", "W 2.33 -0.59 -0.14", "Se 3.98 -1.43 1.60", "Se 4.12 -1.41 -1.72", "Se -4.01 1.46 1.65", "Se -4.09 1.45 -1.65", "W -0.61 -0.58 -0.16", "Se 0.86 -1.48 -1.96", "W -2.37 2.44 -0.05", "Se -0.86 1.36 -1.77", "Se -2.44 4.28 1.68", "Se -2.49 4.31 -1.69", "W 0.67 2.32 -0.07", "Se 2.28 1.26 1.59", "Se 2.44 1.42 -1.69", "Se 0.75 4.20 1.65", "Se 0.82 4.26 -1.67", "W -2.43 -3.31 -0.04", "Se -0.74 -4.18 1.60", "Se -0.80 -4.30 -1.71", "W 0.84 -3.22 -0.14", "Se 2.42 -4.19 1.60", "W -4.05 -0.46 0.01", "Se -2.28 -1.39 1.61", "Se -2.44 -1.42 -1.71"], "landing_from_below": ["Pb 1.02 1.63 -4.11", "W 2.29 -0.65 -0.15", "Se 3.95 -1.43 1.61", "Se 4.12 -1.43 -1.71", "Se -3.95 1.47 1.61", "Se -4.13 1.46 -1.69", "W -0.63 -0.43 -0.28", "Se 0.82 -1.52 -1.97", "W -2.35 2.40 -0.14", "Se -0.89 1.40 -1.95", "Se -2.42 4.21 1.62", "Se -2.51 4.33 -1.72", "W 0.59 2.33 -0.14", "Se 2.14 1.24 1.54", "Se 2.43 1.39 -1.68", "Se 0.73 4.15 1.63", "Se 0.83 4.29 -1.70", "W -2.39 -3.28 -0.03", "Se -0.72 -4.16 1.62", "Se -0.81 -4.31 -1.70", "W 0.87 -3.24 -0.14", "Se 2.43 -4.20 1.62", "W -4.02 -0.43 -0.03", "Se -2.15 -1.25 1.54", "Se -2.43 -1.42 -1.75"], "top_of_the_path": ["Pb -1.28 0.02 -2.35", "W 2.59 -0.71 -0.11", "Se 4.06 -1.48 1.74", "Se 4.28 -1.52 -1.72", "Se -3.82 1.43 1.36", "Se -4.19 1.49 -1.88", "W -0.02 -0.16 0.10", "Se 1.00 -1.58 -1.77", "W -2.31 2.51 -0.44", "Se -0.76 2.49 -2.67", "Se -2.40 4.15 1.49", "Se -2.62 4.56 -1.81", "W 0.53 2.48 -0.37", "Se 1.79 1.10 1.48", "Se 2.44 1.35 -1.72", "Se 0.69 4.13 1.52", "Se 0.90 4.55 -1.82", "W -2.42 -3.39 -0.11", "Se -0.78 -4.17 1.65", "Se -0.76 -4.37 -1.69", "W 0.89 -3.35 -0.07", "Se 2.45 -4.22 1.71", "W -4.10 -0.49 -0.24", "Se -2.08 -1.23 1.20", "Se -3.01 -1.88 -2.16"]}, "run_times": ["relaxation with r²SCAN+rVV10 in our DFT code (3 atoms): 8 s on 8 vCPUs (AMD EPYC).", "starting structures, relaxed by the learned potential PET-MAD-S 1.6 (79 atoms): 58 s on 4 vCPUs (AMD EPYC).", "r²SCAN+rVV10 relaxations in our DFT code, with searches for lower electronic states, 27 runs (79 to 80 atoms): 139 to 789 s each on 16 vCPUs (AMD EPYC, AMD EPYC 9755, Intel Xeon).", "a search for resting places and paths, by the learned potential PET-MAD-S 1.6 (80 atoms): 923 s on 8 vCPUs (AMD EPYC).", "r²SCAN+rVV10 climbing elastic band in our DFT code, with a search for lower electronic states at its top, 2 runs (80 atoms): 6,031 to 15,191 s each on 16 vCPUs (Intel Xeon, Intel Xeon Platinum 8488C).", "single points in our DFT code, with searches for lower electronic states, by r²SCAN+rVV10, rev-vdW-DF2, RPBE, 5 runs (1 to 80 atoms): 247 to 1,878 s each on 16 vCPUs (AMD EPYC, Intel Xeon).", "HSE06+rVV10 single point in our DFT code, started from r²SCAN+rVV10's, with searches for lower electronic states, 3 runs (80 atoms): 41 to 67 s each on one H100.", "single points in our DFT code, with searches for lower electronic states, by r²SCAN+rVV10 (79 atoms): 972 s on 16 vCPUs (Intel Xeon).", "HSE06+rVV10 single point in our DFT code, started from r²SCAN+rVV10's, with searches for lower electronic states, 2 runs (1 to 79 atoms): 20 to 45 s each on one H200.", "r²SCAN+rVV10 relaxation of the solid metal in our DFT code (1 atoms): 16 s on 8 vCPUs (AMD EPYC)."]}